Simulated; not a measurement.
{"formula": "LiInW2O8", "space_group": "C2/c", "property": "electronic permittivity and Born charges", "method": {"name": "HSE06 perturbation theory, with the ions held, on the structure from r²SCAN", "program": "dft", "known_error": "In our tests of HSE06 on 19 crystals without moments, the electronic permittivity was typically 2% from the measured one, and at worst 35% too low."}, "notes": ["The indices and the reflectance, at normal incidence, hold well below the gap and above the vibrations, and the polarisability is by Clausius and Mossotti's relation. A single permittivity is a mean over directions, and the single index and the reflectance follow from the mean electronic permittivity. The principal indices are listed lowest first, and the birefringence is their spread.", "Tensors have x along a and y in the plane of a and b, and a Born tensor is that of the atom at its site's listed position, with a row for each direction of the field. An element's sites are numbered in the structure's order.", "The structure's stability wasn't tested in HSE06.", "The values leave out spin–orbit coupling.", "The remaining notes are on the crystal's structure and ground state.", "In a wide-gap oxide of Ti, V, Nb, Ta, Mo or W, the gap in r²SCAN is typically 0 to 15% below the measured edge of absorption, by our tests."], "values": {"electronic_permittivity": 4.14, "refractive_index": 2.03, "principal_refractive_indices": [1.979, 2.008, 2.114], "birefringence": 0.135, "reflectance_below_the_gap": 0.116, "electronic_polarisability_Å3_per_formula_unit": 16.9, "electronic_permittivity_tensor": [[3.93, 0, 0.09], [0, 4.03, 0], [0.09, 0, 4.45]], "born_charges_e": [{"site": "Li", "mean": 1.39, "tensor": [[1.68, 0, 0.08], [0, 1.19, 0], [-0.03, 0, 1.31]]}, {"site": "In", "mean": 4.12, "tensor": [[4.76, 0, 0.08], [0, 3.95, 0], [0.18, 0, 3.65]]}, {"site": "W", "mean": 5.98, "tensor": [[4.92, -0.28, 0.23], [0.28, 5.79, -0.64], [0.3, 0.57, 7.24]]}, {"site": "O1", "mean": -2.06, "tensor": [[-2.26, -0.85, -0.93], [-1.18, -1.89, -0.79], [-1.19, -0.64, -2.02]]}, {"site": "O2", "mean": -2.18, "tensor": [[-2.4, 1.46, -0.61], [1.49, -2.7, 0.63], [-0.71, 0.5, -1.44]]}, {"site": "O3", "mean": -2.27, "tensor": [[-1.96, -0.34, 0.73], [-0.39, -1.84, -0.45], [0.89, -0.66, -3.03]]}, {"site": "O4", "mean": -2.23, "tensor": [[-1.52, 0.18, 0.51], [0.05, -1.94, 1.14], [0.63, 1.32, -3.23]]}]}, "structure": {"cell": {"a": 9.594, "b": 11.665, "c": 4.947, "beta": 90.96}, "sites": [["Li", "4e", 0, 0.1476, 0.25], ["In", "4e", 0, 0.6636, 0.25], ["W", "8f", 0.2421, 0.0899, 0.7474], ["O", "8f", 0.1288, 0.3175, 0.1038], ["O", "8f", 0.121, 0.1882, 0.5994], ["O", "8f", 0.1444, 0.4473, 0.5624], ["O", "8f", 0.1438, 0.0493, 0.0548]], "relaxed_in": "r²SCAN", "starting_structure": "a measured one from the Crystallography Open Database"}, "ground_state": {"method": "r²SCAN", "program": "dft", "energy_above_hull_meV_per_atom": 0, "magnetic_order": "none"}, "run_times": {"this_property": ["HSE06 single point (24 atoms, 12 k-points): 14 s on 16 vCPUs (AMD EPYC).", "HSE06 DFPT permittivity and Born charges with their ground state (24 atoms, 12 k-points, further k-points of its own for the field's response): 84 s on 16 vCPUs (AMD EPYC).", "Together these used 26 vCPU-minutes."]}}